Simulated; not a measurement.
{"formula": "ScNiPtAl", "space_group": "F-43m", "property": "magnetic ground state among collinear orders", "method": {"name": "r²SCAN", "program": "dft", "known_error": "On metals of V to Ni other than oxides and halides in our tests, it told rightly whether a magnet has a net moment or is an antiferromagnet in 82 of 96, made strong magnets' net moments 14% too large on average, and gave moments to 13 of 22 that have no magnetic order. Its competing phases and elements may have used any of our builds. Put on one zero, their energies agreed within 0.13 meV per atom in nine of ten, but about one magnetic run in fifty ended in another state."}, "notes": ["The moments are spins alone, and a site's is that within a sphere whose radius is about 0.4 of its atom's shortest bond.", "The values with spin–orbit coupling rest on a further run, with no atom moved and the spins started along c. All the others leave it out.", "Plain r²SCAN's moments in the antiferromagnetic metals that we tested were about right where the measured ones are large, but 1 to 2 μB too high where those are about 2 μB or less. Plain r²SCAN also gives moments, small or large, to many metals that have no magnetic order."], "caution": "Some of these results are doubtful; see the notes after them.", "structure": {"cell": {"a": 6.194}, "sites": [["Sc", "4a", 0, 0, 0], ["Ni", "4c", 0.25, 0.25, 0.25], ["Pt", "4d", 0.75, 0.75, 0.75], ["Al", "4b", 0.5, 0.5, 0.5]], "relaxed_in": "r²SCAN", "starting_structure": "a calculated one from the Open Quantum Materials Database"}, "values": {"magnetic_order": "antiferromagnetic", "kind_of_order_is_decided_in_this_method": true, "net_moment_μB_per_formula_unit": 0.0, "site_moments_μB": {"Ni": [0.45, -0.45]}, "with_spin_orbit": {"sizes_of_spin_moments_μB": {"Ni": 0.46}}, "without_it_on_the_same_k_points": {"sizes_of_spin_moments_μB": {"Ni": 0.42}}, "list_of_orders": [{"order": "the ground state's order (spins opposed in half of the Ni–Ni pairs at 4.38 Å)", "energy_meV_per_magnetic_atom": -8.0}, {"order": "no moments", "energy_meV_per_magnetic_atom": 0}]}, "ground_state": {"method": "r²SCAN", "program": "dft", "energy_above_hull_meV_per_atom": 67}, "notes_on_the_results": {"notes": ["By their coarse meshes of k-points, the list's energies can be several meV off.", "Spins are opposed in half of the Ni–Ni pairs at 4.38 Å and in all at 6.19 Å. The spins form alternating (111) layers, 3.6 Å apart. Only some starts reach its moments, and DFT often gives such a metal moments that the real one lacks, so this one's may not be real.", "This is the lowest state found from six collinear starts. The list's distances and energies, per Ni, are from rougher runs with fewer k-points, on the structure relaxed from parallel spins. With the full k-points, and relaxed only where that promised a gain, this state lies 10.5 meV per Ni below the state without moments. Relaxing this order promised next to no gain, so its structure is the one to which the parallel start relaxed."]}}